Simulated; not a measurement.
{"formula": "Li3RaAs2", "space_group": "C2/m", "property": "electric field gradients and quadrupole couplings", "method": {"name": "r²SCAN", "program": "dft", "known_error": "In our tests on 74 crystals, 83 quadrupole couplings of various elements lay typically 10% from the measured ones, and within 25% four times in five, though small ones can be far off."}, "notes": ["The gradients are for atoms at rest. Vzz is the tensor's principal value of largest size. A coupling is the size of eQVzz/h, for the isotope's tabulated quadrupole moment Q (Stone, IAEA, INDC(NDS)-0833, 2021). A site's number counts its element's sites in the structure's order.", "We haven't compared a gradient at Ra with measurement, so the known error doesn't cover it.", "The values leave out spin–orbit coupling.", "The remaining notes are on the crystal's structure and ground state.", "Nearly all the compounds of Ra from which the hull is built are copies of like elements' compounds, so a missing competing phase is likelier than usual."], "values": {"sites": {"Li1": {"Vzz_1e21_V_per_m2": 0.119, "asymmetry": 0.69, "isotope": "7Li", "quadrupole_coupling_size_MHz": 0.115, "highest_NQR_line_MHz": 0.062}, "Li2": {"Vzz_1e21_V_per_m2": 0.043, "asymmetry": 0.3, "isotope": "7Li", "quadrupole_coupling_size_MHz": 0.042, "highest_NQR_line_MHz": 0.021}, "Li3": {"Vzz_1e21_V_per_m2": 0.3, "asymmetry": 0.33, "isotope": "7Li", "quadrupole_coupling_size_MHz": 0.291, "highest_NQR_line_MHz": 0.148}, "Ra": {"Vzz_1e21_V_per_m2": -8.44, "asymmetry": 0.78}, "As1": {"Vzz_1e21_V_per_m2": -3.29, "asymmetry": 0.24, "Vzz_axis": "along b", "isotope": "75As", "quadrupole_coupling_size_MHz": 24.8, "highest_NQR_line_MHz": 12.5}, "As2": {"Vzz_1e21_V_per_m2": 31.7, "asymmetry": 0.08, "Vzz_axis": "towards a neighbouring As", "isotope": "75As", "quadrupole_coupling_size_MHz": 239, "highest_NQR_line_MHz": 119}}}, "structure": {"cell": {"a": 16.122, "b": 4.53, "c": 8.011, "beta": 113.57}, "sites": [["Li", "4i", 0.0259, 0, 0.3467], ["Li", "4i", 0.3176, 0, 0.55], ["Li", "4i", 0.3993, 0, 0.3154], ["Ra", "4i", 0.1535, 0, 0.085], ["As", "4i", 0.1718, 0, 0.6486], ["As", "4i", 0.4822, 0, 0.8317]], "relaxed_in": "r²SCAN", "starting_structure": "a guess, made by putting other elements into another crystal's structure, with its cell estimated from like compounds, by learned potentials and a fit to DFT's volumes"}, "ground_state": {"method": "r²SCAN", "program": "dft", "energy_above_hull_meV_per_atom": 10, "magnetic_order": "none"}, "notes_on_the_results": {"notes": ["By Löwdin's projections, As1's p orbital along the axis of Vzz holds 1.55 electrons, and the two across it 1.50 each on average; As2's p orbital along the axis of Vzz holds 1.02 electrons, and the two across it 1.53 each on average. These counts move charge from anions to cations, so they compare only between sites with like neighbours, and to about 0.03 electron. In our tests such counts followed large changes of a gradient, but not always those of about 10%.", "The remaining notes are on the crystal's structure and ground state.", "At its size, the gap in r²SCAN is typically 20 to 40% too narrow, by our tests, and can be under half the real one."]}, "run_times": {"this_property": ["r²SCAN single point with electric field gradients (12 atoms, 144 k-points): 45 s on 4 vCPUs (Intel Xeon).", "r²SCAN single point (12 atoms, 144 k-points): 43 s on 4 vCPUs (Intel Xeon).", "Together these used 5.9 vCPU-minutes."]}}